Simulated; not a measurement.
{"what": "the Al 2p and O 1s XPS lines at a defect", "defect": "a vacancy of O", "place": "4.8 Å into the amorphous Al₂O₃ from interface 1, the Ga face, (0001), of GaN under Al₂O₃", "stack": "Al₂O₃ on GaN(0001)", "series": ["XPS lines: the O vacancy in a stack of Al₂O₃ on GaN(0001), by its depth at interface 1, the Ga face, (0001), of GaN under Al₂O₃"], "model": "The clean cell has 285 atoms and is 11.5 × 11.5 Å in the plane. It repeats 13 Å of GaN and 11 Å of amorphous Al₂O₃, with no vacuum. The cell is a periodic stack of 13 Å of GaN(0001), at its own r²SCAN lattice in the plane, and 11 Å of amorphous Al₂O₃, of about 3.2 g/cm³. The channel's two faces have 14 Ga–O, 12 N–Al, 3 N–H and 1 Ga–H bonds. The film has just enough oxygen to close every shell. The learned potentials NEP89 and PET-MAD melted the film and cooled it over about 110 ps, with restraints that kept the faces' chosen bonds, the layers and a small dipole, and hindered its crystallising. It was chosen from several such quenches for a clean gap and a weak field in the channel, in r²SCAN. r²SCAN made and undid 24 defects in it, to let it settle, and relaxed its atoms and its period. A real interface has many local structures, and this is only one model. The disorder of so small a cell leaves a built-in field of about 0.9 V/nm in the film, in HSE06, which shifts its levels with depth. The Al₂O₃ has partly ordered, following the crystal, with its O in five planes, so it is no true glass, though its band edges are taken as the glass's.", "method": "XPS binding energies by ΔSCF in VASP 6.6.1, with plane waves to 420 eV and PAW potentials, in the screened hybrid HSE06, the meta-GGA r²SCAN and the GGA PBEsol, each self-consistent. A binding energy is the total energy with one core electron taken from one atom, less the ground state's, with the atoms held. The valence electrons relax about the hole. The hole is spherical and has no spin, and the other core electrons are frozen, so there are no multiplets, spin–orbit splittings, satellites or widths. The structures were relaxed beforehand in our DFT code's HSE06. The runs have the one k-point (¼, ¼, ¼). The electron leaves the cell, and the hole's periodic images are removed by this study's own solution of Komsa and Pasquarello's model, with the layers' calculated optical permittivities. That leaves a lone hole at its nearest interface, with the thick layer on each side going on for ever, and with any layer of under 8.5 Å between them as it is. No layer has free carriers. The defect has the lowest form that a search found near its site, from starts that were built by rule or proposed by learned potentials. It's named as it was built, and its bonds show what it became. Only a few of the added and near atoms have a hole. Most near ones were picked for a bond to an added atom or for the largest change of their potential in our DFT code, so they aren't typical. Each charge has the spin that a search for lower electronic states found in our DFT code, and keeps it with the hole. Of the charges that stayed at the defect, those given are up to three that HSE06 has lowest as the Fermi level crosses the gap of GaN, with the one at its top, and the neutral one of a bare O vacancy. None under −4 was tried, and those over +4 only for some impurities and added protons. The defect's own images are removed by that model too, with static permittivities, and its cell is lined up with the clean stack at the far atoms. The PAW files are Al_GW, Ga_d, H, N and O. VASP's warning from BRMIX comes once, as a charged cell's run starts from neutral atoms' densities, and is harmless there. Where mixing didn't settle, a run went on by direct minimisation, and any error from FEXCP is that first try's.", "known_errors": "Against measurements, this study's HSE06 values (r²SCAN's at metals) were off on average by 0.32 eV (28.4%) in 55 shifts of atoms at interfaces or defects (with the right sign in 50 of the 51 of 0.3 eV or more), 0.33 eV (12.1%) in 16 shifts between layers (with the right sign in 16 of the 16 of 0.3 eV or more) and 0.42 eV (42% of a typical shift of 1 eV) in 38 lines counted from another element's or from a metal's Fermi level. Our marks are 25% with nine right signs in ten for each of the first two groups, and 0.5 eV for the third. By those, the first misses. Without GeO₂'s values, whose miss led us to change Ge's PAW file, the first group was 0.29 eV (26.6%) off, and the first misses. 49 more measured values have no calculated one. A measured peak's assignment to a bonding is itself often inferred, and some were measured on another shell, as Ga's and Ge's 3d. Of the shifts in the first two groups, O's 12 were 0.50 eV (32.1%) off. As a test of the frozen core, HSE06's shifts between gas molecules were set against all-electron ΔSCF in PySCF: Al 2p was, on average over 2 shifts, 0.15 eV (12%) off; O 1s was, on average over 15 shifts, 0.02 eV (1%) off. In r²SCAN, a cell of twice the area moved six shifts in three clean stacks by up to 0.04 eV (4% of a shift of 1 eV), and a 4 × 4 mesh of k-points by up to 0.01. A shift between two layers includes this model's interface dipole. Its error can only be judged from the band offsets, which have the functional's own error too. In our DFT code's HSE06 its barrier for holes from GaN into amorphous Al₂O₃, at its (0001) face, is 0.65 eV (60%) under the median of 5 laboratories' measurements, which span 1.4 eV. In our DFT code's HSE06 its barrier for holes from GaN into amorphous Al₂O₃, at its (000-1) face, is 0.56 eV (28%) under one laboratory's measurement. Over this study's defects the size checks average 0.02, 0.03 and 0.07 eV at charges 0, ±1 and ±2 (about 9, 3 and 6% of the initial-state changes), though far-reaching forms have none. At ±3 and ±4, where few have one, the correction for the defect's images averages 0.4 eV (25%). No higher charge has one, so those are the least sure. ", "notes": ["With the defect in charge +2, 5 bonds beyond the defect's own atoms have formed or broken, so the changes include a rearrangement of the stack.", "A hole and its periodic images can pull an empty level under the filled ones, and the lowest state then has electrons in that level, which sudden photoemission need not put there. Where that happened or was likely, or the run didn't settle, the value is instead that of the state which direct minimisation reaches from the ground state's orbitals, with no empty bands, of which VASP warns. That is so in PBEsol for Al218 in charge +2."], "conventions": "A shift is positive where the binding energy is higher, and counts from a layer's mean line in the clean stack: Al 2p and O 1s from that of the amorphous Al₂O₃. A mean line is that of the layer's regular inner atoms, with their mean initial state and the mean screening of up to three of them. A shift's initial-state part is that of the core's Kohn–Sham level in the ground state, and its final-state part is the rest, which comes from how the hole is screened. Each binding energy is calculated as a difference from the same line in a gas, and put on an absolute scale by the measured Al 2p at 79.33 eV in Al(C₅H₇O₂)₃ (as given in Schaaf, Lawrence Berkeley Laboratory preprint LBL-4176, 1975, on an old scale that is probably about 0.2 eV low) and O 1s at 539.9 eV in H₂O (as given in Huang, J. Chem. Theory Comput., 20, 7990, 2024). A shift uses no measured value. The valence edge of GaN is its bulk's, at the layer's middle in the clean stack, in each functional's own bands, and a crystal's includes spin–orbit coupling. Its distance from this cell's last filled level is our DFT code's, with r²SCAN's for PBEsol. A measurement from the Fermi level is higher by that level's height over the edge. An IAO charge is an atom's charge in our DFT code's intrinsic atomic orbitals, in HSE06, without the hole. Atoms keep their numbers in the clean stack. A depth counts from the plane that divides two layers, which an interface's own atoms can lie on either side of. Interface 1 is the Ga face, (0001), of GaN under Al₂O₃. Interface 2 is the N face, (000-1), of GaN under Al₂O₃. Added atoms follow the last. A change is an atom's binding energy with the defect, less its own in the clean stack. Places in Å count from the defect's centre, with z across the layers. A size check is what a cell of twice the area, relaxed again, would add to a line's initial-state part, going by the potential at that atom in our DFT code's HSE06. The values don't include it.", "mean_lines_of_the_clean_stack": [{"line": "Al 2p", "layer": "amorphous Al₂O₃", "inner_atoms": 27, "of_which_a_hole_counts_in_the_mean": 3, "shift_eV": "the zero", "Al 2p binding energy from the valence edge of GaN, eV": {"HSE06": 72.97, "r²SCAN": 73.52, "PBEsol": 73.71}, "standard_deviation_of_their_initial_state_shifts_in_PBEsol_eV": 0.35, "slope_of_the_layer's_initial_state_shifts_along_z_in_PBEsol_eV_per_nm": 0.7, "part of the line that is screening by the other layers, in the continuum model, eV": -0.1}, {"line": "O 1s", "layer": "amorphous Al₂O₃", "inner_atoms": 40, "of_which_a_hole_counts_in_the_mean": 3, "shift_eV": "the zero", "O 1s binding energy from the valence edge of GaN, eV": {"HSE06": 529.45, "r²SCAN": 530.07, "PBEsol": 530.33}, "standard_deviation_of_their_initial_state_shifts_in_PBEsol_eV": 0.4, "slope_of_the_layer's_initial_state_shifts_along_z_in_PBEsol_eV_per_nm": 0.7, "part of the line that is screening by the other layers, in the continuum model, eV": -0.1}], "the_same_atoms_in_the_clean_stack": [{"atom": "Al218", "place": "4.6 Å into the amorphous Al₂O₃ from interface 1", "bonds_angstrom": {"O278": 1.718, "O207": 1.767, "O274": 1.786, "O175": 1.809}, "iao_charge": 1.36, "Al 2p shift, eV": {"HSE06": -0.25, "r²SCAN": -0.26, "PBEsol": -0.22}, "parts_of_PBEsol's_shift_eV": {"initial_state": -0.29, "final_state": 0.07}}, {"atom": "O263", "place": "4.7 Å into the amorphous Al₂O₃ from interface 2", "bonds_angstrom": {"Al248": 1.784, "Al252": 1.821, "Al173": 2.202}, "bond_angles_degrees": [95, 125, 139], "iao_charge": -0.89, "O 1s shift, eV": {"HSE06": -0.89, "r²SCAN": -0.88, "PBEsol": -0.83}, "parts_of_PBEsol's_shift_eV": {"initial_state": -0.51, "final_state": -0.32}}, {"atom": "O278", "place": "2.9 Å into the amorphous Al₂O₃ from interface 1", "bonds_angstrom": {"Al218": 1.718, "Al228": 1.8, "Al200": 1.88}, "bond_angles_degrees": [97, 126, 133], "iao_charge": -0.91, "O 1s shift, eV": {"HSE06": -0.64, "r²SCAN": -0.63, "PBEsol": -0.61}, "parts_of_PBEsol's_shift_eV": {"initial_state": -0.62, "final_state": 0.01}}, {"atom": "O217", "place": "4.8 Å into the amorphous Al₂O₃ from interface 1", "bonds_angstrom": {"Al209": 1.715, "Al174": 1.719}, "bond_angles_degrees": [119], "iao_charge": -0.94, "O 1s shift, eV": {"HSE06": -0.86, "r²SCAN": -0.86, "PBEsol": -0.84}, "parts_of_PBEsol's_shift_eV": {"initial_state": -0.58, "final_state": -0.26}}], "with_the_defect": [{"charge": "+2", "net_spin_moment_mu_B": 0, "place": "4.8 Å into the amorphous Al₂O₃ from interface 1", "new_bonds_angstrom": {"O155–Al213": 1.82, "Al173–O243": 2.18, "Al174–O181": 1.89, "Al178–O263": 1.87}, "broken_bonds_angstrom": {"Al173–O263": 3.46, "O181–Al213": 2.82, "Al196–O234": 2.65}, "atoms_with_a_hole": [{"atom": "Al218", "which": "2.0 Å from the defect's centre", "place": "4.6 Å into the amorphous Al₂O₃ from interface 1", "bonds_angstrom": {"O278": 1.684, "O274": 1.717, "O175": 1.728}, "bond_angles_degrees": [113, 118, 126], "iao_charge": 1.46, "Al 2p shift, eV": {"HSE06": 1.67, "r²SCAN": 1.54, "PBEsol": 1.47}, "parts_of_PBEsol's_shift_eV": {"initial_state": 1.44, "final_state": 0.03}, "change_eV": {"HSE06": 1.92, "r²SCAN": 1.8, "PBEsol": 1.69}, "parts_of_PBEsol's_change_eV": {"initial_state": 1.73, "final_state": -0.04}, "size_check_eV": -0.17}, {"atom": "O263", "which": "4.2 Å from the defect's centre", "place": "5.3 Å into the amorphous Al₂O₃ from interface 2", "bonds_angstrom": {"Al252": 1.843, "Al178": 1.867, "Al248": 1.902}, "bond_angles_degrees": [87, 123, 145], "iao_charge": -0.87, "O 1s shift, eV": {"HSE06": 0.23, "r²SCAN": 0.22, "PBEsol": 0.17}, "parts_of_PBEsol's_shift_eV": {"initial_state": 0.47, "final_state": -0.3}, "change_eV": {"HSE06": 1.11, "r²SCAN": 1.09, "PBEsol": 1.0}, "parts_of_PBEsol's_change_eV": {"initial_state": 0.98, "final_state": 0.02}, "size_check_eV": -0.02}, {"atom": "O278", "which": "2.6 Å from the defect's centre", "place": "2.9 Å into the amorphous Al₂O₃ from interface 1", "bonds_angstrom": {"Al218": 1.684, "Al228": 1.782, "Al200": 1.984}, "bond_angles_degrees": [92, 122, 129], "iao_charge": -0.89, "O 1s shift, eV": {"HSE06": 0.68, "r²SCAN": 0.65, "PBEsol": 0.59}, "parts_of_PBEsol's_shift_eV": {"initial_state": 0.67, "final_state": -0.08}, "change_eV": {"HSE06": 1.32, "r²SCAN": 1.29, "PBEsol": 1.21}, "parts_of_PBEsol's_change_eV": {"initial_state": 1.29, "final_state": -0.08}, "size_check_eV": -0.29}, {"atom": "O217", "which": "2.9 Å from the defect's centre", "place": "5.1 Å into the amorphous Al₂O₃ from interface 1", "bonds_angstrom": {"Al209": 1.691, "Al174": 1.711}, "bond_angles_degrees": [98], "iao_charge": -0.97, "O 1s shift, eV": {"HSE06": -1.29, "r²SCAN": -1.31, "PBEsol": -1.29}, "parts_of_PBEsol's_shift_eV": {"initial_state": -1.14, "final_state": -0.15}, "change_eV": {"HSE06": -0.43, "r²SCAN": -0.45, "PBEsol": -0.45}, "parts_of_PBEsol's_change_eV": {"initial_state": -0.57, "final_state": 0.12}, "size_check_eV": -0.05}], "near_atoms_angstrom": {"Al218": [1.72, 1.03, -0.16], "O281": [-1.05, 1.53, 1.61], "O278": [1.55, 1.1, -1.83], "O215": [1.12, 0.57, 2.45], "O175": [2.72, -0.22, 0.49], "Al273": [-0.67, 0.17, 2.8], "Al178": [-2.13, 1.95, 0.19], "O217": [-1.49, -2.48, 0.32], "O274": [1.35, 2.52, 0.61], "O197": [-1.96, 1.7, -1.53], "O206": [-0.13, -2.24, -2.1], "O205": [-0.91, -1.61, 2.65], "Al241": [2.46, -0.57, 2.24], "Al174": [-0.37, -3.29, -0.68], "O177": [2.59, -1.36, -1.83], "O169": [0.86, -3.44, 0.56], "O170": [-3.49, 0.9, 0.66], "O263": [-1.85, 3.74, 0.66]}, "PBEsol's initial-state changes of the near atoms' lines, with no hole, eV": {"Al218 2p": 1.73, "O281 1s": 0.53, "O278 1s": 1.29, "O215 1s": 0.66, "O175 1s": 0.94, "Al273 2p": 0.26, "Al178 2p": 0.26, "O217 1s": -0.57, "O274 1s": 1.05, "O197 1s": 0.6, "O206 1s": 0.44, "O205 1s": 0.26, "Al241 2p": 0.54, "Al174 2p": 0.29, "O177 1s": 0.3, "O169 1s": -0.11, "O170 1s": 0.42}}, {"charge": "0", "net_spin_moment_mu_B": 0, "place": "4.8 Å into the amorphous Al₂O₃ from interface 1", "new_bonds_angstrom": {"O155–Al213": 2.19, "Al174–Al218": 2.65, "Al178–O217": 1.94}, "broken_bonds_angstrom": {"Al182–O239": 2.64}, "atoms_with_a_hole": [{"atom": "Al218", "which": "1.6 Å from the defect's centre", "place": "4.6 Å into the amorphous Al₂O₃ from interface 1", "bonds_angstrom": {"O278": 1.741, "O274": 1.827, "O175": 1.851, "Al174": 2.649}, "iao_charge": 0.99, "Al 2p shift, eV": {"HSE06": -0.98, "r²SCAN": -1.03, "PBEsol": -0.88}, "parts_of_PBEsol's_shift_eV": {"initial_state": -0.42, "final_state": -0.46}, "change_eV": {"HSE06": -0.73, "r²SCAN": -0.78, "PBEsol": -0.66}, "parts_of_PBEsol's_change_eV": {"initial_state": -0.13, "final_state": -0.53}, "size_check_eV": -0.03}, {"atom": "O263", "which": "5.1 Å from the defect's centre", "place": "4.7 Å into the amorphous Al₂O₃ from interface 2", "bonds_angstrom": {"Al248": 1.79, "Al252": 1.832, "Al173": 2.173}, "bond_angles_degrees": [96, 122, 141], "iao_charge": -0.89, "O 1s shift, eV": {"HSE06": -0.92, "r²SCAN": -0.91, "PBEsol": -0.86}, "parts_of_PBEsol's_shift_eV": {"initial_state": -0.53, "final_state": -0.33}, "change_eV": {"HSE06": -0.03, "r²SCAN": -0.03, "PBEsol": -0.03}, "parts_of_PBEsol's_change_eV": {"initial_state": -0.02, "final_state": -0.01}, "size_check_eV": 0.0}, {"atom": "O278", "which": "2.7 Å from the defect's centre", "place": "2.9 Å into the amorphous Al₂O₃ from interface 1", "bonds_angstrom": {"Al218": 1.741, "Al228": 1.792, "Al200": 1.883}, "bond_angles_degrees": [97, 127, 134], "iao_charge": -0.91, "O 1s shift, eV": {"HSE06": -0.92, "r²SCAN": -0.92, "PBEsol": -0.87}, "parts_of_PBEsol's_shift_eV": {"initial_state": -0.7, "final_state": -0.17}, "change_eV": {"HSE06": -0.28, "r²SCAN": -0.28, "PBEsol": -0.26}, "parts_of_PBEsol's_change_eV": {"initial_state": -0.07, "final_state": -0.19}, "size_check_eV": -0.05}, {"atom": "O217", "which": "2.1 Å from the defect's centre", "place": "4.7 Å into the amorphous Al₂O₃ from interface 1", "bonds_angstrom": {"Al174": 1.81, "Al209": 1.824, "Al178": 1.937}, "bond_angles_degrees": [97, 111, 151], "iao_charge": -0.9, "O 1s shift, eV": {"HSE06": 0.04, "r²SCAN": 0.03, "PBEsol": 0.01}, "parts_of_PBEsol's_shift_eV": {"initial_state": 0.47, "final_state": -0.46}, "change_eV": {"HSE06": 0.9, "r²SCAN": 0.89, "PBEsol": 0.85}, "parts_of_PBEsol's_change_eV": {"initial_state": 1.05, "final_state": -0.2}, "size_check_eV": 0.03}], "near_atoms_angstrom": {"Al174": [0.07, -1.48, -0.36], "Al218": [1.34, 0.84, -0.15], "Al178": [-1.74, 0.64, 0.01], "O217": [-1.7, -1.3, -0.03], "O281": [-1.06, 1.5, 1.53], "O278": [1.64, 1.18, -1.83], "O175": [2.74, -0.16, 0.53], "O197": [-1.89, 1.33, -1.61], "O215": [1.13, 0.57, 2.58], "O206": [-0.11, -1.98, -2.08], "Al273": [-0.67, 0.2, 2.81], "O274": [1.38, 2.5, 0.61], "O169": [0.58, -2.96, 0.55], "O205": [-0.97, -1.6, 2.61], "O177": [2.51, -1.36, -1.77], "Al241": [2.48, -0.55, 2.23], "O170": [-3.42, 0.71, 0.6], "O263": [-1.5, 4.66, 1.26]}, "PBEsol's initial-state changes of the near atoms' lines, with no hole, eV": {"Al174 2p": 0.18, "Al218 2p": -0.13, "Al178 2p": -0.01, "O217 1s": 1.05, "O281 1s": 0.21, "O278 1s": -0.07, "O175 1s": -0.22, "O197 1s": 0.04, "O215 1s": 0.07, "O206 1s": -0.12, "Al273 2p": 0.04, "O274 1s": -0.13, "O169 1s": 0.0, "O205 1s": 0.12, "O177 1s": 0.1, "Al241 2p": -0.04, "O170 1s": -0.14}}], "agreement_of_the_functionals_on_the_changes": {"margin": 0.1, "all methods": {"on_each_atom's_sign": {"agree": 7, "disagree": 0, "too_close_to_tell": 1}, "on_each_pair's_order": {"agree": 28, "disagree": 0}}, "r²SCAN against HSE06": {"on_each_atom's_sign": {"agree": 7, "disagree": 0, "too_close_to_tell": 1}, "on_each_pair's_order": {"agree": 28, "disagree": 0}, "mean_difference": -0.0312, "mean_absolute_difference_as_percent_of_the_mean_size": 3.7, "mean_absolute_difference_in_changes_between_atoms_as_percent_of_their_mean_size": 3.5}, "PBEsol against HSE06": {"on_each_atom's_sign": {"agree": 7, "disagree": 0, "too_close_to_tell": 1}, "on_each_pair's_order": {"agree": 28, "disagree": 0}, "mean_difference": -0.0538, "mean_absolute_difference_as_percent_of_the_mean_size": 9.1, "mean_absolute_difference_in_changes_between_atoms_as_percent_of_their_mean_size": 9.6}}, "median minutes for one hole on 32 CPUs, with each functional starting from the last one's orbitals": {"PBEsol": 5.6, "r²SCAN": 5.0, "HSE06": 49.4}, "run_times": ["single points of the ground state in VASP, in PBEsol, then r²SCAN, then HSE06, 3 runs (284 to 285 atoms): 3,432 to 5,466 s each on 32 vCPUs (AMD EPYC, Intel Xeon).", "single points with a core hole in VASP, in PBEsol, then r²SCAN, then HSE06, 18 runs (284 to 285 atoms): 2,356 to 5,354 s each on 32 vCPUs (AMD EPYC, Intel Xeon).", "single points with a core hole and no empty bands in VASP, from PBEsol's ground state, in PBEsol (284 atoms): 357 s on 32 vCPUs (AMD EPYC)."]}